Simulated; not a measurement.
{"title": "HF breaking the Si–O back bond of (*O)₃SiF, with NH₃ as the proton's relay, on amorphous SiO₂ with 1.4 free OH per nm², at site 1", "sort": "cleavage of a back bond", "process": "chemical etching, by neutral molecules or atoms in a vacuum, with no ions, light or solvent", "equation": "(*O)₃SiF + HF(g) + NH₃(g) → (*O)₂SiF₂ + *OH + NH₃(g)", "notation": "A star marks an atom that is bound to the rest of the solid, a dot a dangling bond, and (g) one molecule or atom in the gas.", "surface": "amorphous SiO₂ with 1.4 free OH per nm². On the reacting Si atom, F took the place of OH. The values are those of this slab's site 1 alone, and a glass's other sites can differ widely, even with the same formula.", "molecules": ["HF, hydrogen fluoride", "NH₃, ammonia"], "series": [{"series": "A molecule breaks one of a surface atom's bonds (the etchant: HF; the surface: amorphous SiO₂ with 1.4 free OH per nm²; the site: 1; the bond: to *O (a back bond); the atom's end groups: F; the atom's bonds to the solid: 3)", "what_changes": "the proton's relay", "here": "NH₃"}, {"series": "A molecule breaks one of a surface atom's bonds (the etchant: HF; the proton's relay: NH₃; the surface: amorphous SiO₂ with 1.4 free OH per nm²; the site: 1; the bond: to *O (a back bond); the atom's bonds to the solid: 3)", "what_changes": "the atom's end groups", "here": "F"}, {"series": "A molecule breaks one of a surface atom's bonds (the etchant: HF; the proton's relay: NH₃; the atom's end groups: F; the atom's bonds to the solid: 3; the kind of bond: one to the solid)", "what_changes": "the surface and its site, and where an atom has unlike bonds the one that breaks", "here": "amorphous SiO₂ with 1.4 free OH per nm²; site 1; (*O)₃SiF; bond to *O (a back bond)"}, {"series": "A molecule breaks one of a surface atom's bonds (the etchant: HF; the proton's relay: NH₃; the surface: amorphous SiO₂ with 1.4 free OH per nm²; the site: 1; the atom's end groups at first: F; the kind of bond: one to the solid; the earlier steps' gas: HF)", "what_changes": "the number of earlier steps on that atom", "here": "0, (*O)₃SiF, bond to *O (a back bond)"}], "method": {"slab": "The slab was cut from a glass that the learned potential PET-MAD-S 1.6 quenched from the melt, and that r²SCAN+rVV10 relaxed to zero stress. Its lower part is held, and the cut bonds there are capped with H or OH. That potential chose which silanols to condense, and annealed the top, and r²SCAN+rVV10 then chose among several forms. For this record DFT relaxed all but the 34 held atoms of the slab's 94 (Si₂₉H₇O₅₇F), in a periodic cell of 12.05 by 12.04 Å at 91° (1.45 nm²) that is 25 Å high. The cell's sides and the held atoms' places were set beforehand, with our DFT code, another plane-wave PAW code.", "dft": "Plane-wave PAW DFT in VASP 6.6.1, with a cutoff of 500 eV, the Γ point alone, Gaussian smearing of 0.01 eV and a dipole correction. Each gas is one molecule in a box, at the same cutoff. The PAW datasets are VASP's F_GW_new, H_GW, N_GW_new, O_GW_new and Si, whose projectors are applied in real space on slabs. Structures were converged on r²SCAN+rVV10's own forces, to 0.03 eV/Å unless a doubt says otherwise, by our optimiser, in which a learned potential only chooses the next point. Each energy is then a single point from a fresh start, with its total moment held at a whole number. Where a closed shell on a slab had orbitals that polarise easily, or a narrow gap, a start with opposed moments was tried too, and a triplet if that won, if the gap was narrow or, in r²SCAN+rVV10, if one atom had filled and empty levels close together. A molecule with a small gap was tried at other total moments. Other methods began from r²SCAN+rVV10's moments, and on a slab kept an open shell's total. The lowest state is given, and that search can miss a lower one. The values in HSE06-D3(BJ), rev-vdW-DF2 and RPBE are such single points on r²SCAN+rVV10's structures, and not those methods' own minima or saddles. RPBE has no dispersion term, so can put a state that dispersion binds, as it does a large adsorbed molecule, far too high. Short launches in RPBE start each run, seed its spins, and print the charges of r²SCAN+rVV10's orbitals, which they then hold still. Their energies and forces, of which VASP can warn, aren't used. HSE06's exact exchange is on VASP's coarser grid (PRECFOCK = Fast), which by an estimate puts about 1% of such cases off by 0.02 to 0.05 eV, or over 10% of a small value.", "search": "Paths were searched with the potential PET-MAD (PET-MAD-S 1.6, learned from r²SCAN without spin), with D3(BJ) added. From 3 choices of reacting atoms it relaxed 230 poses with the bonds half made, tried to climb from 32 of them to saddles, and drove the bonds from 16 other starts, and found 18 paths, repeats included. 3 of the lowest paths were then tried in DFT. The record gives one that runs downhill from the gas if there is one, and otherwise the lowest, preferring those without side reactions. Each saddle has a negative curvature in DFT, and was followed down on both sides. A lower path, or another reaction altogether, may exist. Any barrier between the gas and the path's start wasn't searched for in DFT. Beside those counts, a second search from 40 new starts, with another learned potential, offered DFT two further paths. The lowest product was also sought by a second search, from new starts. Adsorbed forms were then sought again, by 234 relaxations on PET-MAD, this time also keeping those in which a proton passes to a base. DFT relaxed none of the new forms.", "clusters": "A value “on a cluster” is the slab's in HSE06-D3(BJ), plus the named method's less HSE06-D3(BJ)'s on H19F2NO8Si5, which is cut from each structure around the reacting atoms, with H on its 15 cut bonds. A gas is its own cluster. Those runs are PySCF's, all-electron and scalar-relativistic (X2C), with density fitting and no counterpoise correction. The functionals are in x2c-TZVPPall with added diffuse functions, and the VV10 and rVV10 terms are evaluated on densities that were converged without them. Whatever the cluster leaves out, such as most of a molecule's binding by dispersion, stays the hybrid's. As a test of the cut, the change from r²SCAN+rVV10 to HSE06-D3(BJ) in the reaction energy differs by 0.02 eV between cluster and slab, or 1% of that value. In six steps of deposition, ωB97M-V's values on a cluster lay a mean 0.07 eV (6%) from its values on the whole slab in our DFT code, mostly binding more, and 0.19 eV (25%) for one adsorption.", "zero_point_terms": "They are harmonic, from the vibrations of 12 atoms at and around the reacting bonds, with all the others held. DFT's are from central differences of 0.03 Å, which soften the turning of an X–H, so that a free H₂'s or HF's reads up to about 200i cm⁻¹. "}, "known_errors": ["Where 17 saddles from the same search were set against experiments, mostly for small molecules on silicon and metals, r²SCAN+rVV10's energy from the gas was off by 0.38 eV on average (70% of their mean size), and too low in 16. Against seven measured activation energies of eliminations from silanes, halodisilanes and germanes in the gas, r²SCAN+rVV10 with zero-point terms was off by 0.18 eV on average (8%), and missed our mark on the changes between like reactions (0.28 eV off, or about 100% of their mean size). On those molecules ωB97M-V (7%) and CCSD(T) (5%) met our marks. The highest step of one atom's removal didn't predict the measured activation energies of eight whole etches of Si and SiO₂, and missed our mark. Three of those, all by halogens or their atoms, had a stage for which no path to a stable product was found, and the other five were off by 0.8 eV on average (about 80%). These checks, and any counts of repeated searches, are from calculations in our DFT code, another code. The quickest 26 of 28 steps that were searched afresh in both codes had the same sort of outcome, though in one a search found only a part of the path. Their r²SCAN+rVV10 barriers and other energies differed by a mean 0.018 eV (under 2%), and by at most 0.05 eV but for two reaction energies (0.13 and 0.28 eV), whose searches probably found different products. The other 2 weren't compared.", "In a random 44 steps with a whole barrier, a harder search from another seed moved that by a mean 0.04 eV (3%), and lowered no highest saddle by over 0.05 eV, but in two it found only a barrier 0.3 or 0.5 eV (5 or 48%) higher. Of eight with a partial or stray path, it lowered one by 1.05 eV (75% of those barriers' mean). Of 11 with no barrier, it gave a saddle in one. ", "Energies are electronic ones, extrapolated to no smearing, with no zero-point, thermal or entropy terms and no spin–orbit coupling. They hold for this slab and coverage, and the slab's size wasn't varied for this case.", "A lower adsorbed form may still lie nearby. "], "doubts": ["This is one patch of 1.5 nm² of one glass, whose sites differ from each other and from other patches'. It has strained small rings, and hollows about 5 Å deep. Its two silanols are a vicinal pair, with no hydrogen bond. One top Si is strongly flattened, and may be unusually reactive.", "Some of these results are doubtful; see the notes after them."], "reacting_bonds": {"mechanism_searched": "The reacting Si atom gains F, and the O atom from which it parts gains H. The proton goes by way of NH₃, which takes it and gives up one of its own.", "site_and_mechanism": "by a relay", "bonds_to_form": ["Si79–F95", "N97–H96", "O80–H98"], "bonds_to_break": ["F95–H96", "N97–H98", "Si79–O80"]}, "outcome": "One saddle was found on the path. The step's largest rise is from the path's end to the products apart.", "values": [{"quantity": "barrier, for a later part of the step", "definition": "The energy of the saddle less that of the path's start. Each method takes its own largest such value, among the sound states that it calculated, so in RPBE it's from the adsorbed complex to the saddle.", "eV": {"r²SCAN+rVV10": 0.02, "HSE06-D3(BJ)": -0.01, "rev-vdW-DF2": 0.04, "RPBE": 0.09, "ωB97M-V on a cluster": 0.04}, "agreement": "The slab's 3 methods with dispersion lie on both sides of zero, and span 0.05 eV.", "zero_point_term_to_add_eV": {"r²SCAN+rVV10": -0.05}}, {"quantity": "saddle's energy from the gas, for a later part of the step", "definition": "The energy of the saddle less that of the reactants apart. It's negative where the saddle lies below the gas's level.", "eV": {"r²SCAN+rVV10": -1.7, "HSE06-D3(BJ)": -1.48, "rev-vdW-DF2": -1.51, "RPBE": -0.45, "ωB97M-V on a cluster": -1.45}, "agreement": "The slab's 3 methods with dispersion agree on the sign, and span 0.22 eV, or 13% of r²SCAN+rVV10's value. RPBE, without dispersion, has the same sign as r²SCAN+rVV10.", "zero_point_term_to_add_eV": {"r²SCAN+rVV10": 0.23}}, {"quantity": "reverse barrier, for a part of the step", "definition": "The energy of the saddle less that of the path's end.", "eV": {"r²SCAN+rVV10": 0.87, "HSE06-D3(BJ)": 0.98, "rev-vdW-DF2": 0.71, "RPBE": 1.02, "ωB97M-V on a cluster": 0.98}, "agreement": "The slab's 3 methods with dispersion span 0.27 eV, or 31% of r²SCAN+rVV10's value.", "zero_point_term_to_add_eV": {"r²SCAN+rVV10": 0.03}}, {"quantity": "largest rise", "definition": "Each method's own largest rise from one state to a later one, between the reactants and the products, among the states that it calculated. In r²SCAN+rVV10 it's from the path's end to the products apart.", "eV": {"r²SCAN+rVV10": 0.61, "HSE06-D3(BJ)": 0.58, "rev-vdW-DF2": 0.6, "RPBE": 0.25, "ωB97M-V on a cluster": 0.53}, "agreement": "The slab's 3 methods with dispersion span 0.03 eV, or 5% of r²SCAN+rVV10's value.", "zero_point_term_to_add_eV": {"r²SCAN+rVV10": -0.09}}, {"quantity": "adsorption energy", "definition": "The energy of the adsorbed complex less that of the reactants apart. It's negative where the gas binds, before it reacts. Only places near the reacting sites were searched.", "eV": {"r²SCAN+rVV10": -1.41, "HSE06-D3(BJ)": -1.27, "rev-vdW-DF2": -1.32, "RPBE": -0.53, "ωB97M-V on a cluster": -1.18}, "agreement": "The slab's 3 methods with dispersion agree on the sign, and span 0.14 eV, or 10% of r²SCAN+rVV10's value. RPBE, without dispersion, has the same sign as r²SCAN+rVV10.", "zero_point_term_to_add_eV": {"r²SCAN+rVV10": 0.16}}, {"quantity": "reaction energy", "definition": "The energy of the products apart less that of the reactants apart. It's negative where the step releases energy. The surface after was relaxed from this path's end, and may not be in its lowest form.", "eV": {"r²SCAN+rVV10": -1.96, "HSE06-D3(BJ)": -1.88, "rev-vdW-DF2": -1.63, "RPBE": -1.22, "ωB97M-V on a cluster": -1.89}, "agreement": "The slab's 3 methods with dispersion agree on the sign, and span 0.33 eV, or 17% of r²SCAN+rVV10's value. RPBE, without dispersion, has the same sign as r²SCAN+rVV10.", "zero_point_term_to_add_eV": {"r²SCAN+rVV10": 0.11}}, {"quantity": "reaction energy to the lowest product found", "definition": "The same equation's energy, to the lowest product of a separate search over sites and conformers, which a learned potential proposed and DFT relaxed. No path to that product was calculated. This case's series take this value. Its route or site: by a relay. In it Si79 is bonded to F94, O70, F95 and O68; O80 is bonded to H98 and Si75; F95 is bonded to Si79; H98 is bonded to O80.", "eV": {"r²SCAN+rVV10": -2.01, "HSE06-D3(BJ)": -1.93, "rev-vdW-DF2": -1.69, "RPBE": -1.38}, "agreement": "The slab's 3 methods with dispersion agree on the sign, and span 0.32 eV, or 16% of r²SCAN+rVV10's value. RPBE, without dispersion, has the same sign as r²SCAN+rVV10."}, {"quantity": "reaction energy before anything leaves", "definition": "The energy of the path's end less that of the reactants apart.", "eV": {"r²SCAN+rVV10": -2.57, "HSE06-D3(BJ)": -2.46, "rev-vdW-DF2": -2.22, "RPBE": -1.47, "ωB97M-V on a cluster": -2.43}, "agreement": "The slab's 3 methods with dispersion agree on the sign, and span 0.35 eV, or 14% of r²SCAN+rVV10's value. RPBE, without dispersion, has the same sign as r²SCAN+rVV10.", "zero_point_term_to_add_eV": {"r²SCAN+rVV10": 0.2}}, {"quantity": "desorption energy of what leaves", "definition": "The energy of the products apart less that of the path's end. It includes the surface's relaxation afterwards, and no barrier to it was searched for.", "eV": {"r²SCAN+rVV10": 0.61, "HSE06-D3(BJ)": 0.58, "rev-vdW-DF2": 0.6, "RPBE": 0.25, "ωB97M-V on a cluster": 0.53}, "agreement": "The slab's 3 methods with dispersion agree on the sign, and span 0.03 eV, or 5% of r²SCAN+rVV10's value. RPBE, without dispersion, has the same sign as r²SCAN+rVV10.", "zero_point_term_to_add_eV": {"r²SCAN+rVV10": -0.09}}], "notes": ["No rate is given, since the barrier or the vibrations that were calculated don't support one."], "states": {"about": "All of these are r²SCAN+rVV10's, unless a key names another method. An atom's number is its place in the cell, and a bonded neighbour is any atom within about 1.3 times the sum of the covalent radii, which at a saddle can be a mere contact. Energies count from the surface before the step, with any arriving gas far away. An imaginary wavenumber is from DFT's curvature along a direction that the optimiser's model gave, so its size is roughly a lower limit. Stiff vibrations are the harmonic ones above 1300 cm⁻¹, of the atoms around the reacting bonds alone. A slab's gap and edges are those of the whole thin slab at its k-points, surface states and underside included, so they aren't the material's own. Where a molecule has no bound empty level, its LUMO is a state of its box. The dipole is the whole cell's, and is positive where its positive end is on top. Bader's charges are from VASP's smooth valence density, in basins that critic2 found, and in tests lay up to 0.23 e from those of our DFT code (about 6% of Si's, and 10% of H's). ", "in_order": [{"state": "the surface before the step", "is": "a minimum", "lengths_Å": {"Si79–O80": 1.66}, "bonded_neighbours_Å": {"Si79": "F94 1.58, O70 1.62, O68 1.64, O80 1.66", "O80": "Si79 1.66, Si75 1.67"}, "bader_charges_e": {"Si79": 3.25, "O80": -1.61}, "gap_eV": {"r²SCAN+rVV10": 5.76, "HSE06-D3(BJ)": 6.88}, "band_edges_from_the_vacuum_eV": {"r²SCAN+rVV10": {"highest_filled": -8.06, "lowest_empty": -2.29}, "HSE06-D3(BJ)": {"highest_filled": -8.99, "lowest_empty": -2.11}}, "dipole_e_Å": -0.5, "angles_deg": {"Si79–O80–Si75": 124}}, {"state": "the first arriving gas", "is": "a molecule of HF", "lengths_Å": {"F95–H96": 0.92}, "stiff_vibrations_per_cm": [4055], "bonded_neighbours_Å": {"F95": "H96 0.92", "H96": "F95 0.92"}, "bader_charges_e": {"F95": -0.77, "H96": 0.77}, "homo_lumo_gap_eV": {"r²SCAN+rVV10": 9.72, "HSE06-D3(BJ)": 10.73}}, {"state": "the second arriving gas", "is": "a molecule of NH₃", "lengths_Å": {"N97–H98": 1.01}, "stiff_vibrations_per_cm": [1663, 1665, 3449, 3570, 3574], "bonded_neighbours_Å": {"N97": "H99 1.01, H98 1.01, H100 1.01", "H98": "N97 1.01"}, "bader_charges_e": {"N97": -1.23, "H98": 0.41}, "homo_lumo_gap_eV": {"r²SCAN+rVV10": 6.21, "HSE06-D3(BJ)": 6.75}}, {"state": "the adsorbed complex", "is": "a minimum off the path, the lowest that was found with the gas whole, which may lie at another site", "energy_eV": -1.41, "lengths_Å": {"N97–H96": 1.38, "F95–H96": 1.08, "N97–H98": 1.02, "F95–H92": 1.69, "H99–O90": 2.07}, "stiff_vibrations_per_cm": [1356, 1404, 1634, 1655, 1680, 3391, 3507, 3569], "bonded_neighbours_Å": {"O90": "Si69 1.66, Si71 1.77", "H92": "O91 0.98", "F95": "H96 1.08", "H96": "F95 1.08", "N97": "H100 1.01, H98 1.02, H99 1.02", "H98": "N97 1.02", "H99": "N97 1.02"}, "bader_charges_e": {"O90": -1.6, "H92": 0.71, "F95": -0.8, "H96": 0.67, "N97": -1.29, "H98": 0.48, "H99": 0.48, "sum over the atoms from the gas": 0.01}, "gap_eV": {"r²SCAN+rVV10": 5.55, "HSE06-D3(BJ)": 6.68}, "dipole_e_Å": -0.31, "other_bonds_since_the_reactants": "O50–Si71 formed"}, {"state": "the path's start", "is": "a minimum", "energy_eV": -1.73, "lengths_Å": {"Si79–F95": 1.68, "N97–H96": 1.03, "O80–H98": 1.82, "F95–H96": 2.19, "N97–H98": 1.05, "Si79–O80": 1.85}, "bonded_neighbours_Å": {"Si79": "F94 1.63, F95 1.68, O68 1.67, O70 1.70, O80 1.85", "O80": "Si75 1.63, Si79 1.85", "F95": "Si79 1.68", "H96": "N97 1.03", "N97": "H100 1.02, H96 1.03, H99 1.04, H98 1.05", "H98": "N97 1.05"}, "bader_charges_e": {"Si79": 3.27, "O80": -1.59, "F95": -0.86, "H96": 0.55, "N97": -1.28, "H98": 0.56, "sum over the atoms from the gas": 0.01}, "gap_eV": {"r²SCAN+rVV10": 5.49, "HSE06-D3(BJ)": 6.57}, "dipole_e_Å": -0.04, "other_bonds_since_the_reactants": "O50–Si71 formed"}, {"state": "the saddle", "is": "a saddle", "energy_eV": -1.7, "lengths_Å": {"Si79–F95": 1.64, "N97–H96": 1.02, "O80–H98": 1.5, "F95–H96": 2.29, "N97–H98": 1.11, "Si79–O80": 2.05}, "angles_deg": {"H96–F95–Si79": 117, "O80–Si79–F95": 80, "F95–H96–N97": 93, "H98–N97–H96": 108, "N97–H98–O80": 172, "Si79–O80–H98": 101}, "bonded_neighbours_Å": {"Si79": "F94 1.60, F95 1.64, O68 1.65, O70 1.69, O80 2.05", "O80": "Si75 1.61, Si79 2.05", "F95": "Si79 1.64", "H96": "N97 1.02", "N97": "H100 1.01, H96 1.02, H99 1.03, H98 1.11", "H98": "N97 1.11"}, "bader_charges_e": {"Si79": 3.26, "O80": -1.54, "F95": -0.86, "H96": 0.53, "N97": -1.3, "H98": 0.59}, "gap_eV": {"r²SCAN+rVV10": 5.53, "HSE06-D3(BJ)": 6.58}, "dipole_e_Å": -0.04, "other_bonds_since_the_reactants": "O50–Si71 formed"}, {"state": "the path's end", "is": "a minimum", "energy_eV": -2.57, "lengths_Å": {"Si79–F95": 1.58, "N97–H96": 1.01, "O80–H98": 1.01, "F95–H96": 2.57, "N97–H98": 1.69, "Si79–O80": 3.42}, "stiff_vibrations_per_cm": [1649, 1665, 2866, 3429, 3538, 3569], "bonded_neighbours_Å": {"Si79": "F94 1.57, F95 1.58, O70 1.60, O68 1.62", "O80": "H98 1.01, Si75 1.59", "F95": "Si79 1.58", "H96": "N97 1.01", "N97": "H100 1.01, H96 1.01, H99 1.02", "H98": "O80 1.01"}, "bader_charges_e": {"Si79": 3.27, "O80": -1.51, "F95": -0.85, "H96": 0.44, "N97": -1.26, "H98": 0.68}, "gap_eV": {"r²SCAN+rVV10": 5.5, "HSE06-D3(BJ)": 6.5}, "dipole_e_Å": -0.36, "other_bonds_since_the_reactants": "O50–Si71 formed"}, {"state": "the surface after the step", "is": "a minimum", "lengths_Å": {"Si79–F95": 1.59, "O80–H98": 0.96, "Si79–O80": 3.64}, "stiff_vibrations_per_cm": [3850], "bonded_neighbours_Å": {"Si79": "F94 1.57, F95 1.59, O70 1.59, O68 1.61", "O80": "H98 0.96, Si75 1.61", "F95": "Si79 1.59", "H98": "O80 0.96"}, "bader_charges_e": {"Si79": 3.27, "O80": -1.48, "F95": -0.85, "H98": 0.69}, "gap_eV": {"r²SCAN+rVV10": 5.73, "HSE06-D3(BJ)": 6.85}, "band_edges_from_the_vacuum_eV": {"r²SCAN+rVV10": {"highest_filled": -7.65, "lowest_empty": -1.92}, "HSE06-D3(BJ)": {"highest_filled": -8.6, "lowest_empty": -1.75}}, "dipole_e_Å": -0.48, "other_bonds_since_the_reactants": "O50–Si71 formed"}, {"state": "the leaving gas", "is": "a molecule of NH₃", "lengths_Å": {"N97–H96": 1.01}, "stiff_vibrations_per_cm": [1661, 1662, 3443, 3564, 3565], "bonded_neighbours_Å": {"H96": "N97 1.01", "N97": "H100 1.01, H99 1.01, H96 1.01"}, "bader_charges_e": {"H96": 0.39, "N97": -1.2}, "homo_lumo_gap_eV": {"r²SCAN+rVV10": 6.21, "HSE06-D3(BJ)": 6.76}}]}, "structures": {"about": "Positions in Å of the reacting groups and the atoms that hold them, with the vacuum along +z. The minima and saddles are r²SCAN+rVV10's. The slab is periodic in its plane, so two bonded atoms may be printed a cell apart.", "the path's start": "O68 11.63 6.17 13.15; O70 9.74 5.51 15.08; Si75 13.16 8.60 14.42; Si79 11.08 6.49 14.70; O80 12.06 7.89 15.40; F94 12.07 5.50 15.53; F95 10.00 7.69 14.24; H96 8.99 8.69 15.90; N97 9.71 9.40 16.01; H98 10.64 8.92 15.91; H99 9.64 10.08 15.23; H100 9.62 9.88 16.91", "the saddle": "O68 11.67 6.19 13.31; O70 9.70 5.39 14.95; Si75 13.22 8.62 14.44; Si79 11.01 6.44 14.80; O80 12.19 7.97 15.50; F94 11.89 5.62 15.86; F95 10.00 7.71 14.56; H96 9.48 8.99 16.39; N97 10.30 9.59 16.26; H98 11.16 8.94 15.99; H99 10.10 10.21 15.45; H100 10.47 10.15 17.09", "the path's end": "O68 11.53 5.94 13.11; O70 9.53 5.01 14.74; Si75 13.20 8.71 14.67; Si79 10.81 5.97 14.56; O80 12.63 8.41 16.12; F94 11.85 5.54 15.66; F95 10.30 7.44 14.80; H96 9.58 8.82 16.85; N97 10.25 9.56 16.69; H98 11.76 8.85 16.38; H99 9.95 10.05 15.84; H100 10.18 10.22 17.46"}, "notes_on_the_results": {"doubts": ["At the path's start F95–H96 parted already. No saddle was located for that, and one may lie higher.", "By the surface after the step, O50–Si71 formed too. The equation doesn't show that, and the energies include it.", "One of the potential's lowest adsorbed complexes reacted as DFT relaxed it, by this step or another, so there may be a way with no barrier."]}, "run_times": ["search for the lowest product with the learned potential PET-MAD and D3(BJ), 2 runs (96 to 100 atoms): 428 to 571 s each on 16 vCPUs (AMD EPYC).", "search for the step's paths with the learned potential PET-MAD and D3(BJ) (100 atoms): 7,429 s on 16 vCPUs (AMD EPYC).", "starts for a second search with the learned potential PET-MAD and D3(BJ) (100 atoms): 429 s on 8 vCPUs (AMD EPYC).", "searches for saddles and their ends with a learned potential, and not DFT (100 atoms): 140 s on one shared H100.", "single points on a second search's paths with the learned potential PET-MAD and D3(BJ) (100 atoms): 335 s on 4 vCPUs (AMD EPYC).", "first guesses at the step's saddles with the learned potential PET-MAD and D3(BJ) (96 atoms): 311 s on 16 vCPUs (AMD EPYC).", "relaxations with a learned potential, and not DFT (96 atoms): 33 s on one shared H100.", "checks of the proposed structures with the learned potential PET-MAD and D3(BJ) (96 atoms): 41 s on 8 vCPUs (AMD EPYC).", "search for adsorbed complexes with the learned potential PET-MAD and D3(BJ), 2 runs (100 atoms): 482 to 1,430 s each on 16 vCPUs (AMD EPYC, Intel Xeon).", "single points of a molecule or a capped cluster in HSE06-D3(BJ), ωB97M-V, r²SCAN+rVV10, in a triple-zeta basis, in PySCF, 6 runs (29 to 35 atoms): 324 to 525 s each on 16 vCPUs (AMD EPYC, Intel Xeon).", "single points of a molecule or a capped cluster in HSE06-D3(BJ), ωB97M-V, r²SCAN+rVV10, in a triple-zeta basis, in PySCF, 3 runs (2 to 4 atoms): 8 to 16 s each on 8 vCPUs (AMD EPYC)."]}